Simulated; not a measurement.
{"step": "CH2C(CH)CCH* → CH2C(C)CCH* + H*", "face": "CsCl-type RuSi(110)", "about": "Part of a network of reactions for the thermal atomic layer deposition of RuSi on itself. The slab was cut from the crystal at rev-vdW-DF2's lattice (a = 2.931 Å), and is 6.3 Å thick, with its lowest 50% of atoms held and Ru and Si outermost. In rev-vdW-DF2 it had the lowest surface energy of 8 endings of 5 low-index faces that aren't polar, each in its smallest cell, at chemical potentials midway between those of the film's equilibria with its two neighbouring solids. In rev-vdW-DF2's tests of this slab with Cl, CO and an adatom, a finer k-mesh than the energies' moved an energy of adsorption by up to 0.03 eV (1.5%), a wider cell (where the site was the same) by 0.02 eV (1.1%), and more held layers by 0.04 eV (2.2%), where the percentages are of those energies' mean size. The film is taken to be this form of the crystal, though it may grow in another, or be amorphous.", "method": "Plane-wave PAW DFT in our DFT code. rev-vdW-DF2 made the structures and vibrations, from starts that learned potentials proposed, and r²SCAN+rVV10, optB88-vdW and RPBE are single points on those structures. optB88-vdW is close kin to rev-vdW-DF2, so their agreement shows little, and RPBE has no dispersion, so it binds large fragments too weakly. A star marks what is adsorbed. Each fragment is alone in its cell on a clean face, where a film that grows is crowded and rough. Energies are electronic, with no zero-point energy unless they say so. The slab is Ru32Si32, with its lowest 32 atoms held, in a cell of 0.97 nm² by 25 Å, with a dipole correction. Its k-mesh is 2×2 shifted for structures and 3×3 for energies, which are extrapolated from a Gaussian smearing of 0.2 eV. Each energy had a search for lower electronic states. rev-vdW-DF2's also tested for a magnet, and the other methods have spin only where it found one. Wavenumbers are with the slab held still, so by the reduced mass the stretch of a bond to one of its atoms is too low, by up to about half where that atom is much the lighter. Reactants and products are each at their lowest found, and apart, from runs that aren't among those timed here. Atoms count as bonded within 1.22 times the sum of their covalent radii plus 0.1 Å, and hollows of different stacking aren't told apart.", "search": "The learned potential PET-MAD began 18 scans and 40 guesses with the bonds half made, and refined the lowest, which it also tried at 24 other places. Another learned potential climbed from 32 copies of the lowest tops. DFT tried 4 of the lowest paths, and a lower one may exist. Moves between sites and conformers are taken to be faster than the step. One calculator jumped between all these structures, which is the likely cause of any warning on its trajectory's energy.", "known_errors": ["Against 15 barriers of small molecules on Ru, Rh, Ir and NiAl, derived from measurements (three are those of functionals that match molecular beams, one of them RPBE), the mean absolute error was 0.41 eV (46% of the mean size) in rev-vdW-DF2, 0.50 (55%) in r²SCAN+rVV10, 0.35 (39%) in optB88-vdW and 0.16 (18%) in RPBE. On average rev-vdW-DF2 put the 7 from the gas 0.56 eV (77%) too low, the 5 splittings on the surface 0.29 eV (31%) too low and the 3 recombinations 0.28 eV (22%) too high. In rev-vdW-DF2, 29 differences between them of over 0.2 eV (0.87 on average) were 58% off, and 86% had the right sign. So rev-vdW-DF2 missed our pass mark (0.2 eV and 25%, with differences under 50% off and 85% right in sign). RPBE met it. Trends between faces are barely tested. No measured case had a halogen, a precursor or a large ligand, or was on Mo or a silicide.", "A random 162 steps were searched again on PET-MAD alone, about three times as hard and from another seed. In rev-vdW-DF2 its top was over 0.1 eV lower (about 14% of a typical barrier) in 24, and that much higher in 11. Only 10 of the lower ones were converged saddles that lead to the products, and those were at most 0.5 eV lower.", "As a test of the program alone, VASP made r²SCAN+rVV10 single points on the same structures for 1099 steps of smaller fragments without spin. Its barriers differed from our DFT code's by a mean 0.004 eV (0.6% of their mean size), and by at most 0.03."], "outcome": "The top is a saddle that was converged on DFT's forces, with a negative curvature along its mode. DFT relaxations from its two sides gave the structures before and after it. Those could stop at 0.05 eV/Å, so either may be a shelf and no true minimum.", "top_above_the_reactants_eV": {"rev-vdW-DF2": 1.05, "r²SCAN+rVV10": 1.08, "optB88-vdW": 1.1, "RPBE": 1.17, "range": "0.12 eV, 11% of their mean size (0.05 eV without RPBE)"}, "reaction_energy_eV": {"rev-vdW-DF2": 0.64, "r²SCAN+rVV10": 0.69, "optB88-vdW": 0.71, "RPBE": 0.7, "range": "0.07 eV, 10% of their mean size (0.07 eV without RPBE)", "signs": "agree"}, "rates": {"about": "By transition-state theory, at kT/h over the highest in free energy of the top and the two sides, with no tunnelling, diffusion or count of equivalent paths. Where two fragments meet, a constant is per site, and is to be multiplied by both coverages. The adsorbate's atoms vibrate harmonically on a rigid slab, with imaginary modes and those under 50 cm⁻¹ raised to that, which understates the entropy of what is loosely bound.", "°C": [200, 300, 400], "forward": {"rev-vdW-DF2_zero_point_change_to_the_top_eV": -0.17, "rev-vdW-DF2_prefactor_over_the_top_at_300_°C_per_s": "1.2e+13", "log10_rate_constant_per_s": {"rev-vdW-DF2": [3.6, 5.4, 6.6], "r²SCAN+rVV10": [3.3, 5.1, 6.4], "optB88-vdW": [3.1, 4.9, 6.2], "RPBE": [2.4, 4.3, 5.7], "range": [1.2, 1.1, 0.9], "range_without_RPBE": [0.5, 0.5, 0.4]}}, "backward": {"rev-vdW-DF2_zero_point_change_to_the_top_eV": -0.03, "rev-vdW-DF2_prefactor_over_the_top_at_300_°C_per_s": "4.9e+12", "log10_rate_constant_per_s": {"rev-vdW-DF2": [8.7, 9.4, 9.9], "r²SCAN+rVV10": [8.9, 9.6, 10.1], "optB88-vdW": [8.9, 9.6, 10.1], "RPBE": [8.0, 8.8, 9.4], "range": [0.9, 0.8, 0.7], "range_without_RPBE": [0.2, 0.2, 0.2]}}}, "in_rev-vdW-DF2": {"apart": {"CH2C(CH)CCH*": "C to 1 Ru and 1 Si (×3); C to 1 Ru (×2)", "CH2C(C)CCH*": "C to 2 Ru and 1 Si; C to 1 Ru (×2); C to 1 Ru and 1 Si (×2)", "H*": "H to 1 Ru"}, "along_the_path": {"before": {"eV_against_the_top_on_the_structures_mesh": -1.08, "parting_C5–H6_Å": 1.1, "bonded": "C to 1 Ru and 1 Si (×3); C to 1 Ru (×2)"}, "top": {"eV_against_the_top_on_the_structures_mesh": 0.0, "parting_C5–H6_Å": 1.77, "bonded": "C to 1 Ru and 1 Si (×2); C to 1 Ru (×2); C to 2 Ru and 1 Si; H to 1 Ru"}, "after": {"eV_against_the_top_on_the_structures_mesh": -0.22, "parting_C5–H6_Å": 2.59, "bonded": "C to 1 Ru and 1 Si (×2); C to 1 Ru (×2); C to 2 Ru and 1 Si; H to 1 Ru"}}, "at_the_top": {"bonds_to_the_slab_Å": {"C1–Si(s)": [1.96], "C1–Ru(s)": [2.25], "C3–Si(s)": [1.86], "C3–Ru(s)": [2.53], "C4–Ru(s)": [2.09], "C5–Si(s)": [1.82], "C5–Ru(s)": [2.08, 2.21], "H6–Ru(s)": [1.68], "C7–Ru(s)": [2.32]}, "own_bonds_Å": {"C1–H2": 1.1, "C1–C3": 1.43, "C3–C4": 1.51, "C4–C5": 1.47, "C4–C7": 1.42, "C7–H8": 1.09, "C7–H9": 1.09}, "bader_charge_e": -2.5, "bader_charges_e": {"C1": -0.71, "H2": 0.05, "C3": -0.74, "C4": -0.05, "C5": -0.97, "H6": -0.08, "C7": -0.11, "H8": 0.06, "H9": 0.05}, "work_function_eV": {"clean": 5.14, "with_it": 4.63}, "d_band_centre_of_the_bonded_atoms_when_clean_eV": -1.33, "largest_move_of_a_slab_atom_Å": 0.79, "wavenumbers_cm-1": "787i 228 251 296 323 399 427 458 515 545 579 666 734 756 788 908 938 1011 1109 1144 1240 1272 1432 1729 3024 3027 3122", "structure_Å": "C1 0.00 0.00 1.81; H2 0.61 -0.10 2.71; C3 -0.93 -1.00 1.40; C4 -1.16 -2.43 1.80; C5 -2.17 -3.22 1.08; H6 -2.28 -4.87 1.72; C7 -0.03 -3.19 2.21; H8 -0.16 -4.22 2.55; H9 0.87 -2.67 2.56; Si(s) -0.06 1.58 0.66; Ru(s) 1.04 -0.51 -0.12; Si(s) -1.89 -0.33 -0.05; Ru(s) -0.44 -3.04 -0.07; Si(s) -3.50 -2.60 0.00; Ru(s) -2.29 -5.19 0.06"}}, "notes_on_the_results": {"doubts": ["The top moves an atom of the slab by 0.79 Å, so it doesn't simply lie on the face as that was cut."]}, "run_times": ["a search for a fragment's poses with the learned potential PET-MAD (73 atoms): 406 s on 16 vCPUs (AMD EPYC).", "a search for a step's saddles with the learned potential PET-MAD (73 atoms): 542 s on 16 vCPUs (Intel Xeon).", "rev-vdW-DF2 search for a saddle and its ends in our DFT code, with the learned potential PET-MAD choosing the steps, 2 runs (73 atoms): 489 to 570 s each on 16 vCPUs (AMD EPYC, Intel Xeon).", "rev-vdW-DF2 relaxation of a slab in our DFT code (64 atoms): 22 s on 16 vCPUs (AMD EPYC).", "rev-vdW-DF2 single point on a slab in our DFT code, with a search for lower electronic states, 3 runs (64 to 73 atoms): 13 to 294 s each on 16 vCPUs (AMD EPYC).", "r²SCAN+rVV10 single point on a slab in our DFT code, with a search for lower electronic states, 2 runs (64 to 73 atoms): 79 to 347 s each on 16 vCPUs (AMD EPYC, Intel Xeon).", "optB88-vdW single point on a slab in our DFT code, with a search for lower electronic states, 2 runs (64 to 73 atoms): 22 to 57 s each on 16 vCPUs (AMD EPYC, Intel Xeon).", "RPBE single point on a slab in our DFT code, with a search for lower electronic states, 2 runs (64 to 73 atoms): 19 to 54 s each on 16 vCPUs (AMD EPYC).", "searches for saddles and their ends with a learned potential, and not DFT (73 atoms): 5 s on one shared H100.", "rev-vdW-DF2 force constants of an adsorbate by finite differences in our DFT code, 2 runs (73 atoms): 332 to 397 s each on 16 vCPUs (AMD EPYC)."]}